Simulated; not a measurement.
{"formula": "Fe2NbAl", "space_group": "Fm-3m", "property": "orbital make-up of the electronic states", "method": {"name": "r²SCAN, with Löwdin's projections of the states", "program": "our DFT code", "known_error": "In our tests on 61 crystals, our DFT code and VASP agreed within 0.05 eV on a centre and 1 point on a share nine times in ten, but another choice of orbitals often changes a share by 10 to 60% of itself, and typically moves a centre by 0.1 eV, or by 0.3 for an early metal's d and 0.7 for a metal's p."}, "notes": ["Our DFT code projects the states on free atoms' orbitals, made orthogonal by Löwdin's method, and our own script averages over energy, so counts and shares are approximate.", "A shell's centre is the mean energy of the middle 80% of its filled states, over all its element's atoms, and its marks are the means around their 10% and 90% points. Its count includes its share of the bonds, so a formally empty shell has one too.", "Energies are from the valence-band top, and states are counted down to −12 eV, or −17 for Nb 4d and Al 3p. A shell may have gaps between its marks, so its centre is a mean and needn't be a level. Weight in a distant band can pull a mark far out, and the centre too.", "The shares of the highest filled and the lowest empty state are means over any states that are degenerate with them. Those within 0.3 eV can differ, since a flatter band nearby can outweigh that state.", "The rest of the states lies in shells that aren't named, such as most elements' outer s, or in no orbital, as between the atoms. Most metals' empty p shells aren't projected on, so their neighbours' counts and shares take in part of that weight.", "The remaining notes are on the crystal's structure and ground state.", "r²SCAN puts the magnetic metals Cr, Fe and Co too low in energy beside many of their compounds, so one that has been made can seem unstable, most of all where that element is among its competing phases.", "In an intermetallic compound, boride, carbide or silicide of a transition metal, the gap in r²SCAN can be too wide as well as too narrow."], "structure": {"cell": {"a": 5.875}, "sites": [["Fe", "8c", 0.25, 0.25, 0.25], ["Nb", "4a", 0, 0, 0], ["Al", "4b", 0.5, 0.5, 0.5]], "relaxed_in": "r²SCAN", "starting_structure": "a calculated one from the Open Quantum Materials Database"}, "values": {"filled_shells": {"Fe 3d": {"electrons_per_atom": 7.0, "centre_eV": -1.62, "lower_mark_eV": -3.4, "upper_mark_eV": -0.6}, "Nb 4d": {"electrons_per_atom": 4.3, "centre_eV": -2.95, "lower_mark_eV": -5.2, "upper_mark_eV": -1.6}, "Al 3p": {"electrons_per_atom": 2.4, "centre_eV": -3.27, "lower_mark_eV": -5.4, "upper_mark_eV": -1.2}}, "shares_within_0.3_eV_of_the_valence_band_top_percent": {"Fe 3d": 72, "Al 3p": 15, "Nb 4d": 7, "the rest": 7}, "shares_within_0.3_eV_of_the_conduction_band_bottom_percent": {"Fe 3d": 88, "Nb 4d": 9, "Al 3p": 2, "the rest": 1}, "shares_of_the_highest_filled_state_percent": {"Al 3p": 52, "Fe 3d": 39, "the rest": 9}, "shares_of_the_lowest_empty_state_percent": {"Nb 4d": 98, "the rest": 2}}, "ground_state": {"method": "r²SCAN", "program": "our DFT code", "energy_above_hull_meV_per_atom": 18, "magnetic_order": "none"}, "run_times": {"this_property": ["Our DFT code, r²SCAN single point with density of states (4 atoms, 9×9×9 k-mesh, 16×16×16 k-mesh for the density of states): 8 s on 4 vCPUs (AMD EPYC)."]}}